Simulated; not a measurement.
{"formula": "FeNi2RhN", "space_group": "P4/mmm", "property": "magnetocrystalline anisotropy and orbital moments", "method": {"name": "r²SCAN with spin–orbit coupling, in the projected form, by second variation, summed by tetrahedra", "program": "dft", "known_error": "On 20 ferromagnetic metals in our tests, given their measured structures and orders, it had the measured easy direction for 16 and the anisotropy constant within a factor of two for 10, but another order can reverse its sign. r²SCAN has no unique form for spins that can tilt. On 60 random magnets with small cells, in the DFT code but with smearing, older PAW data and coarser k-meshes, the spin–orbit part in its multicollinear form, which we trust less, differed from the projected form's by a median of 21%, and had the other sign for 6. In the projected form, second variation came within 10% of self-consistent runs for 56 of the 58 of those that had both."}, "notes": ["The anisotropy field is 2K/M, the magnetic hardness is √(K/μ₀M²), and the bound on the energy product is for a coercivity as large as that field.", "The anisotropy is for 0 K, and includes the dipolar energy. We haven't tested the orbital moments against measurements.", "The remaining notes are on the crystal's structure and ground state.", "r²SCAN can give a metal moments that are too large, or that the real one lacks, and can choose the wrong order."], "caution": "The crystal's structure or ground state is in some doubt; see the notes after the results.", "values": {"anisotropy_constant_MJ_per_m3": 1.58, "anisotropy_energy_meV_per_magnetic_atom": 0.18, "easy_axis": "c", "direction_is_clear_of_the_k_point_error": true, "anisotropy_field_T": 3.6, "magnetic_hardness_parameter": 1.28, "bound_on_the_energy_product_kJ_per_m3": 240, "spin_magnetisation_T": 1.1, "orbital_moments_μB": {"spins along c": {"Fe": 0.069, "Ni": 0.046, "Rh": 0.084, "N": 0.001}, "spins along a": {"Fe": 0.029, "Ni": 0.032, "Rh": 0.096, "N": 0.003}}}, "structure": {"cell": {"a": 3.749, "c": 3.858}, "sites": [["Fe", "1a", 0, 0, 0], ["Ni", "2e", 0, 0.5, 0.5], ["Rh", "1c", 0.5, 0.5, 0], ["N", "1b", 0, 0, 0.5]], "relaxed_in": "r²SCAN", "starting_structure": "a calculated one from the Alexandria database"}, "ground_state": {"method": "r²SCAN", "program": "dft", "energy_above_hull_meV_per_atom": 59, "magnetic_order": "ferromagnetic"}, "notes_on_the_results": {"notes": ["Spin–orbit coupling is added to the collinear state by second variation. In r²SCAN the spin moments within atomic spheres are Fe 2.85, Ni 0.57, Rh 1.01 μB. The magnetic atoms are taken to be those of Fe and Ni.", "The easy axis is c. Spins at right angles to it, along a, cost 0.178 meV per magnetic atom more, so K = 1.58 MJ/m³, to within about 0.12 from the k-points and how they are summed.", "In meV per magnetic atom, the energy along a less that along c is made of +0.151 from spin–orbit coupling in second variation with smearing, +0.028 from removing the smearing and −0.002 from the dipolar fields between the atoms (without a sample's shape). Half the change in each element's spin–orbit energy is Fe +0.124, Ni −0.030, Rh +0.053, N +0.000. That splits what two elements cause together equally between them, and would add up to the first part if second order were exact.", "Orbital moments are means over a site's atoms, projected on orthogonalised (Löwdin) atomic orbitals, in second variation, and positive where parallel to the atom's spin.", "The dipolar part is summed over the spin density of the run without spin–orbit coupling. It leaves out each atom's field on itself, taking an atom to be all the points that lie nearest to it. With touching spheres as the atoms, it would be −0.005 meV per magnetic atom, in place of −0.002.", "In its projected form, r²SCAN sees the spin density only along the direction that is being tested, so a tilt of the spins away from that direction has no exchange field.", "The finest k-mesh has 18,522 points. The directions' energies are summed on it by tetrahedra, which have no smearing but converge more slowly with the k-mesh. The density, the spin and orbital moments and the elements' shares have a Gaussian smearing of 0.1 eV. The PAW data and the cutoff, of 561 eV, are the defaults of the DFT code.", "The remaining notes are on the crystal's structure and ground state.", "The ground state leaves out spin–orbit coupling, which is strong on Rh, and can change or remove the moments, and with them the order and any gap."]}, "run_times": {"this_property": ["r²SCAN single point (5 atoms, 686 k-points, spin-polarised): 10 s on 4 vCPUs (Intel Xeon).", "NumPy and SciPy, dipolar sum over the spin density: 2 s on 4 vCPUs (Intel Xeon).", "r²SCAN single point with force-theorem magnetic anisotropy, continued from the converged state, 2 runs (5 atoms, 686 k-points, spin-polarised): 70 s (5,488-point k-mesh for the non-self-consistent bands) and 3.2 min (18,522-point k-mesh for the non-self-consistent bands) on 4 vCPUs (Intel Xeon).", "Together these used 18 vCPU-minutes."]}}